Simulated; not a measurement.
{"formula": "FePd3As2", "space_group": "C2/m", "property": "magnetic ground state among collinear orders", "method": {"name": "r²SCAN", "program": "dft", "known_error": "On metals of V to Ni other than oxides and halides in our tests, it told rightly whether a magnet has a net moment or is an antiferromagnet in 82 of 96, made strong magnets' net moments 14% too large on average, and gave moments to 13 of 22 that have no magnetic order. Its competing phases and elements may have used any of our builds. Put on one zero, their energies agreed within 0.13 meV per atom in nine of ten, but about one magnetic run in fifty ended in another state."}, "notes": ["The moments are spins alone, and a site's is that within a sphere whose radius is about 0.4 of its atom's shortest bond.", "r²SCAN puts the magnetic metals Cr, Fe and Co too low in energy beside many of their compounds, so one that has been made can seem unstable, most of all where that element is among its competing phases.", "Plain r²SCAN's moments in the antiferromagnetic metals that we tested were about right where the measured ones are large, but 1 to 2 μB too high where those are about 2 μB or less. Plain r²SCAN also gives moments, small or large, to many metals that have no magnetic order."], "caution": "Some of these results are doubtful; see the notes after them.", "values": {"magnetic_order": "antiferromagnetic", "kind_of_order_is_decided_in_this_method": true, "net_moment_μB_per_formula_unit": 0.0, "site_moments_μB": {"Fe": [2.16, -2.16]}, "list_of_orders": [{"order": "the ground state's order (spins opposed in all of the Fe–Fe pairs at 2.69 Å, all at 5.62 Å and half at 6.72 Å)", "energy_meV_per_magnetic_atom": -203}, {"order": "spins opposed in all of the Fe–Fe pairs at 2.69 Å, none at 5.62 Å and all at 6.72 Å", "energy_meV_per_magnetic_atom": -154}, {"order": "spins opposed in half of the Fe–Fe pairs at 2.69 Å, all at 5.62 Å and half at 6.72 Å", "energy_meV_per_magnetic_atom": -126}, {"order": "spins opposed in none of the Fe–Fe pairs at 2.69 Å, all at 5.62 Å and half at 6.72 Å (1.5 μB on Fe)", "energy_meV_per_magnetic_atom": -26}, {"order": "parallel spins (1.5 μB on Fe)", "energy_meV_per_magnetic_atom": 0}]}, "structure": {"cell": {"a": 13.177, "b": 5.383, "c": 5.62, "beta": 112.39}, "sites": [["Fe", "4g", 0, 0.2492, 0], ["Pd", "4h", 0, 0.2496, 0.5], ["Pd", "4i", 0.1785, 0, 0.925], ["Pd", "4i", 0.3185, 0, 0.6075], ["As", "4i", 0.1241, 0, 0.3294], ["As", "4i", 0.3785, 0, 0.1118]], "relaxed_in": "r²SCAN", "starting_structure": "a calculated one from the Alexandria database"}, "ground_state": {"method": "r²SCAN", "program": "dft", "energy_above_hull_meV_per_atom": 45}, "notes_on_the_results": {"notes": ["By their coarse meshes of k-points, the list's energies can be several meV off.", "The crystal's relaxation began in space group Ibam with 12 atoms in the primitive cell, and didn't keep that symmetry.", "Spins are opposed in all of the Fe–Fe pairs at 2.68 Å and in all at 2.70 Å.", "This is the lowest state found from 21 collinear starts. The list's distances and energies, per Fe, are from rougher runs with fewer k-points, on one structure from earlier in the search, far from the final one. With the two compared states relaxed and with the full k-points, this state lies 115 meV per Fe below the state without moments. The list leaves out further states, from −4.5 up."]}}